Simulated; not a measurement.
{"formula": "RbIn5I6", "space_group": "C2/m", "property": "Bader charges", "method": {"name": "r²SCAN+rVV10, with Bader's analysis of the density", "program": "our DFT code", "known_error": "In our tests on over 100 crystals, our DFT code's and VASP's mean charges of an element differed by 0.01 e in the median, and by about 0.3 e at most, in perchlorates, where our DFT code's match a calculation with all the electrons."}, "notes": ["A Bader charge is not an oxidation state: in a salt it's usually smaller, and in an alloy it also counts how the atoms share the space.", "Our own script averages the atoms' charges, and gives any maximum of the density on a bond between two like atoms of a non-metal or metalloid to those atoms.", "The values leave out spin–orbit coupling.", "The remaining notes are on the crystal's structure and ground state.", "The gap of a halide in r²SCAN+rVV10 is typically 25 to 35% too narrow, by our tests."], "values": {"mean_charges_e": {"Rb": 0.81, "In": 0.63, "I": -0.66}, "mean_basin_volumes_Å3": {"Rb": 29.4, "In": 32.8, "I": 52.0}}, "structure": {"cell": {"a": 8.553, "b": 14.673, "c": 8.529, "beta": 109.16}, "sites": [["Rb", "2a", 0, 0, 0], ["In", "2d", 0, 0.5, 0.5], ["In", "4g", 0, 0.3315, 0], ["In", "4h", 0, 0.1619, 0.5], ["I", "4i", 0.2641, 0, 0.7547], ["I", "8j", 0.2412, 0.3286, 0.7413]], "relaxed_in": "r²SCAN+rVV10", "starting_structure": "a calculated one from the Alexandria database"}, "ground_state": {"method": "r²SCAN+rVV10", "program": "our DFT code", "energy_above_hull_meV_per_atom": 59, "magnetic_order": "none"}, "run_times": {"this_property": ["Our DFT code, r²SCAN+rVV10 single point with Bader charges (12 atoms, 84 k-points): 16 s on 16 vCPUs (Intel Xeon)."]}}